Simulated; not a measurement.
{"material": "amorphous SiO₂/largely crystalline HfO₂ with an oxide layer of 50% Ge and 50% Zr", "family": "dipole layers between amorphous silica and largely crystalline hafnia", "design": {"dopant": "Ge", "codopant": "Zr", "share": 50}, "added_cations_1e14_per_cm2": {"Ge": 3.63, "Zr": 3.63}, "method": "Learned potentials made this structure. NEP89 quenched the two films, and PET-MAD relaxed them, and then, with every mass set to 25 u, melted the middle of the stack at 5000 K, held it at 3200 K for 4.5 ps, cooled it to 1400 K in 9 ps and then to 100 K, and relaxed it. r²SCAN at 500 eV (PAW, Γ point, dipole correction) then relaxed it for up to 12 steps, towards 0.12 eV/Å. Atoms tagged 0 stayed where the potentials put them, and those tagged 2 moved as one body. The undoped stacks' and crystalline oxides' values were calculated beforehand in the DFT code, with the same PAW files. A threshold shift is the vacuum step of a blank, which is the same stack with a layer of HfO₂, less this stack's.", "check_against_measurements": "This method missed its check: for six elements, differences between mean shifts were 0.32 V off, where 0.25 was allowed and predicting no change gives 0.44. That supports a large change's direction, and not its size. The other quantities are unchecked. No measured shift was compared for Ge. No measured shift was compared for Zr.", "limits": "There is no silicon channel, gate metal or fixed charge, and the layer was put at the interface by hand. The potentials have no explicit long-range electrostatics. PET-MAD's energies favour large dipoles more than r²SCAN's do, so it probably exaggerates differences between layers. The slab's free faces can set its gap. The melt's height is fixed by an assumed volume for each oxide, which the added thickness mostly repeats.", "note": "This is one small glass. Its step scatters from glass to glass by 0.6 to 1.2 V, depending on the layer, so only the mean of many is a prediction. A state's shares are as the DFT code divides it among the atoms, and another division would give other shares.", "zero_of_the_shifts": "The blank only adds HfO₂ to HfO₂, which should shift nothing, yet its vacuum step lies 0.26 ± 0.05 V from that of the stack with no layer, for an unknown cause. So the zero of these shifts is unsure by about that much, and those from the blank were mostly more negative than the measured ones. This layer's mean shift is negative from the blank and positive from the stack with no layer, so the calculation doesn't show which way it moves a threshold.", "threshold_shift_of_all_cells_V": {"mean": -0.046, "standard_error": 0.062, "cells": 127, "mean_from_the_stack_with_no_layer": 0.218}, "r2SCAN": {"vacuum_step_hafnia_less_silica_eV": -1.834, "slab_gap_eV": 4.212, "highest_filled_state_shares": {"Si": 0.0, "O": 0.95, "Hf": 0.04, "Ge": 0.0, "Zr": 0.0}, "lowest_empty_state_shares": {"Si": 0.0, "O": 0.38, "Hf": 0.47, "Ge": 0.0, "Zr": 0.14}, "threshold_shift_V": 0.05, "largest_force_left_eV_per_angstrom": 0.062, "dopants": {"Ge": {"effective_coordination_number": 4.15, "oxygen_bond_angstrom": 1.765, "share_of_its_oxygens_on_Si": 0.31, "share_of_its_oxygens_on_Hf": 0.31}, "Zr": {"effective_coordination_number": 4.98, "oxygen_bond_angstrom": 2.053, "share_of_its_oxygens_on_Si": 0.39, "share_of_its_oxygens_on_Hf": 0.44}}, "Si_O_Si_bridges": 42, "oxygens_on_one_Si": 12, "O_O_bonds": 0}, "structure_from_the_learned_potentials": {"cell_angstrom": [10.5, 10.5, 29.0], "elements": "Si Si Si O O Si O Si O O O O O Si O Si O Si O O O Si O O Si O O O O O Si Si Si O Si Si O Si O O O O Si O Si O O O O O Si Si O O O Si Si O O O Si O O Si O O O O O O O O O O Hf O Hf Hf Hf O O Hf O O O O O O Hf Hf O Hf Hf O O Hf Hf O O Hf Hf Hf O O O Hf O Hf O Hf Hf O O O O O Hf O O Hf O O O O O O O O O O Hf O O O O O Hf O O Hf O O O Hf Ge O O O Zr O O O O O O O Ge Ge O O Ge O Zr O O Zr O Zr", "tags": "011111111000010101011101111100100011001111100111110000000001000010010111211122221121122112212122121221212111221211121122111121211211222121222221111111111111111111111111", "positions_angstrom": [[6.223, 4.49, 6.438], [6.017, 4.26, 9.514], [8.43, 2.711, 10.597], [1.97, 4.984, 11.779], [7.709, 6.834, 10.417], [1.004, 5.688, 10.696], [0.988, 4.933, 9.264], [8.58, 6.599, 11.755], [8.136, 6.163, 15.47], [4.187, 0.811, 5.788], [7.568, 8.087, 5.889], [6.368, 3.982, 7.966], [7.666, 4.291, 5.69], [4.268, 8.683, 11.7], [9.73, 7.758, 7.37], [4.409, 2.317, 11.13], [4.166, 2.169, 7.982], [6.191, 0.395, 12.119], [9.373, 4.705, 7.625], [8.598, 2.207, 12.123], [5.762, 8.828, 14.908], [4.486, 7.786, 14.533], [4.89, 8.663, 6.243], [4.226, 10.234, 16.53], [7.864, 4.98, 14.334], [5.526, 5.78, 9.602], [7.291, 3.863, 10.425], [6.957, 10.294, 10.818], [3.679, 10.112, 8.081], [10.27, 10.38, 7.098], [7.456, 0.126, 9.281], [9.988, 9.17, 8.112], [6.169, 7.696, 6.698], [6.127, 0.39, 8.263], [6.273, 7.178, 9.764], [2.624, 3.924, 12.799], [9.416, 6.224, 5.341], [9.2, 7.764, 5.836], [9.789, 3.348, 10.013], [2.941, 9.133, 10.885], [4.191, 7.625, 12.938], [7.879, 5.615, 12.846], [1.502, 8.661, 10.285], [8.571, 9.499, 8.789], [10.389, 3.931, 8.637], [5.338, 8.116, 10.656], [8.153, 1.56, 9.472], [4.727, 3.524, 10.142], [10.033, 5.983, 11.351], [4.873, 10.009, 12.424], [9.216, 4.729, 5.994], [3.746, 9.859, 6.461], [6.428, 7.874, 8.322], [5.076, 3.48, 5.833], [2.205, 9.547, 5.92], [0.645, 10.102, 5.765], [0.906, 2.618, 6.095], [0.977, 9.071, 8.732], [0.717, 1.18, 5.293], [3.093, 2.602, 11.981], [3.995, 2.358, 6.362], [5.842, 6.102, 6.4], [2.51, 2.918, 5.969], [4.596, 0.791, 8.744], [4.207, 0.956, 10.268], [0.59, 2.769, 7.715], [10.373, 3.712, 5.418], [0.407, 9.16, 11.379], [10.183, 8.895, 5.07], [7.58, 0.642, 16.069], [5.745, 1.953, 11.966], [1.68, 7.076, 10.308], [9.795, 4.709, 22.108], [6.191, 0.849, 18.27], [8.067, 4.804, 18.814], [5.173, 6.554, 15.337], [1.046, 0.574, 22.401], [6.294, 8.483, 23.498], [2.79, 3.236, 23.5], [6.294, 9.956, 22.109], [4.292, 3.293, 19.527], [9.826, 2.141, 19.783], [6.294, 1.984, 21.916], [0.924, 0.952, 20.377], [6.231, 8.833, 17.943], [4.542, 1.939, 23.873], [1.044, 1.944, 23.874], [4.602, 0.894, 20.313], [6.296, 2.229, 19.775], [9.794, 3.238, 23.501], [2.796, 9.959, 22.115], [9.936, 7.612, 19.884], [6.291, 3.235, 23.5], [1.136, 8.537, 19.834], [1.044, 7.192, 23.874], [9.797, 8.487, 23.502], [5.734, 0.385, 15.393], [2.795, 1.987, 21.915], [6.952, 0.408, 13.555], [4.544, 0.572, 22.4], [4.542, 5.821, 22.394], [7.948, 10.224, 18.038], [6.297, 7.233, 21.911], [2.78, 0.686, 18.449], [8.04, 1.94, 23.872], [4.493, 10.124, 18.61], [6.434, 6.252, 18.065], [2.67, 2.001, 19.852], [8.045, 7.19, 23.867], [1.044, 5.826, 22.398], [6.316, 7.56, 19.771], [1.04, 4.386, 23.927], [1.153, 3.363, 19.697], [4.73, 6.104, 20.119], [1.351, 2.828, 17.018], [4.543, 4.381, 23.922], [0.864, 4.914, 18.425], [8.514, 8.563, 16.667], [9.8, 1.989, 21.917], [2.795, 8.485, 23.5], [1.612, 0.056, 15.988], [8.077, 3.39, 20.238], [0.131, 7.853, 14.217], [8.076, 0.881, 19.984], [8.042, 4.382, 23.923], [7.964, 6.181, 20.301], [9.797, 9.959, 22.114], [8.235, 8.702, 19.509], [9.613, 3.674, 18.227], [6.293, 4.706, 22.108], [2.795, 7.409, 19.723], [9.899, 0.771, 18.076], [4.546, 7.188, 23.867], [2.793, 7.236, 21.914], [9.805, 7.238, 21.914], [4.894, 2.053, 14.847], [8.043, 5.821, 22.396], [1.004, 8.26, 16.976], [2.791, 4.709, 22.112], [8.044, 0.571, 22.401], [4.546, 9.629, 23.925], [8.043, 9.631, 23.926], [1.046, 9.635, 23.93], [4.658, 4.841, 18.336], [10.093, 8.884, 12.915], [1.493, 3.483, 13.846], [3.315, 8.462, 18.015], [2.758, 5.737, 18.4], [0.373, 3.693, 15.383], [4.273, 4.227, 16.511], [8.628, 8.068, 12.436], [9.766, 10.461, 13.537], [0.563, 5.434, 16.319], [0.958, 6.027, 20.22], [9.025, 3.828, 14.472], [3.06, 8.254, 15.116], [2.547, 9.146, 16.538], [4.845, 3.794, 14.941], [10.089, 1.766, 15.527], [4.606, 8.644, 20.079], [0.655, 1.181, 16.862], [6.529, 4.168, 14.653], [10.122, 7.334, 16.071], [6.459, 3.708, 18.326], [9.7, 6.312, 18.299], [6.713, 7.493, 16.352], [3.901, 4.493, 13.626], [8.682, 1.456, 14.03]]}, "structure_after_r2SCAN": {"cell_angstrom": [10.5, 10.5, 29.0], "elements": "Si Si Si O O Si O Si O O O O O Si O Si O Si O O O Si O O Si O O O O O Si Si Si O Si Si O Si O O O O Si O Si O O O O O Si Si O O O Si Si O O O Si O O Si O O O O O O O O O O Hf O Hf Hf Hf O O Hf O O O O O O Hf Hf O Hf Hf O O Hf Hf O O Hf Hf Hf O O O Hf O Hf O Hf Hf O O O O O Hf O O Hf O O O O O O O O O O Hf O O O O O Hf O O Hf O O O Hf Ge O O O Zr O O O O O O O Ge Ge O O Ge O Zr O O Zr O Zr", "tags": "011111111000010101011101111100100011001111100111110000000001000010010111211122221121122112212122121221212111221211121122111121211211222121222221111111111111111111111111", "positions_angstrom": [[6.223, 4.49, 6.438], [5.994, 4.276, 9.505], [8.417, 2.728, 10.565], [1.923, 4.982, 11.718], [7.683, 6.85, 10.378], [0.993, 5.73, 10.642], [0.977, 4.972, 9.218], [8.566, 6.639, 11.7], [8.115, 6.229, 15.382], [4.187, 0.811, 5.788], [7.568, 8.087, 5.889], [6.368, 3.982, 7.966], [7.666, 4.291, 5.69], [4.253, 8.724, 11.65], [9.73, 7.758, 7.37], [4.386, 2.329, 11.098], [4.166, 2.169, 7.982], [6.176, 0.428, 12.068], [9.373, 4.705, 7.625], [8.579, 2.222, 12.086], [5.717, 8.899, 14.796], [4.461, 7.825, 14.436], [4.89, 8.663, 6.243], [4.166, 10.348, 16.35], [7.849, 5.028, 14.264], [5.486, 5.792, 9.618], [7.268, 3.87, 10.41], [6.96, 10.319, 10.793], [3.679, 10.112, 8.081], [10.27, 10.38, 7.098], [7.463, 0.14, 9.259], [9.988, 9.17, 8.112], [6.169, 7.696, 6.698], [6.127, 0.39, 8.263], [6.24, 7.188, 9.751], [2.609, 3.942, 12.72], [9.416, 6.224, 5.341], [9.2, 7.764, 5.836], [9.788, 3.371, 10.016], [2.918, 9.192, 10.874], [4.188, 7.626, 12.848], [7.872, 5.64, 12.774], [1.502, 8.682, 10.266], [8.571, 9.499, 8.789], [10.389, 3.931, 8.637], [5.316, 8.18, 10.591], [8.159, 1.576, 9.439], [4.699, 3.533, 10.111], [10.028, 6.063, 11.288], [4.865, 10.036, 12.398], [9.216, 4.729, 5.994], [3.746, 9.859, 6.461], [6.428, 7.874, 8.322], [5.076, 3.48, 5.833], [2.205, 9.547, 5.92], [0.645, 10.102, 5.765], [0.906, 2.618, 6.095], [0.977, 9.071, 8.732], [0.717, 1.18, 5.293], [3.056, 2.598, 11.932], [3.995, 2.358, 6.362], [5.842, 6.102, 6.4], [2.51, 2.918, 5.969], [4.596, 0.791, 8.744], [4.199, 0.954, 10.26], [0.59, 2.769, 7.715], [10.373, 3.712, 5.418], [0.371, 9.182, 11.314], [10.183, 8.895, 5.07], [7.586, 0.751, 15.934], [5.723, 1.982, 11.932], [1.721, 7.104, 10.302], [9.758, 4.92, 21.899], [6.141, 1.01, 18.057], [8.035, 4.967, 18.607], [5.154, 6.618, 15.266], [1.01, 0.785, 22.192], [6.258, 8.693, 23.289], [2.754, 3.446, 23.291], [6.258, 10.167, 21.9], [4.251, 3.476, 19.32], [9.794, 2.319, 19.576], [6.258, 2.194, 21.706], [0.893, 1.144, 20.172], [6.201, 8.993, 17.764], [4.506, 2.15, 23.664], [1.008, 2.155, 23.664], [4.543, 1.088, 20.094], [6.243, 2.403, 19.553], [9.758, 3.448, 23.291], [2.76, 10.17, 21.906], [9.914, 7.797, 19.68], [6.255, 3.445, 23.291], [1.112, 8.719, 19.651], [1.008, 7.403, 23.665], [9.761, 8.697, 23.293], [5.717, 0.479, 15.27], [2.758, 2.197, 21.706], [6.946, 0.447, 13.494], [4.508, 0.783, 22.191], [4.506, 6.031, 22.184], [7.929, 10.385, 17.875], [6.261, 7.443, 21.702], [2.686, 0.82, 18.247], [8.004, 2.15, 23.662], [4.44, 10.285, 18.413], [6.402, 6.408, 17.902], [2.622, 2.185, 19.634], [8.009, 7.4, 23.658], [1.007, 6.036, 22.188], [6.281, 7.74, 19.582], [1.004, 4.597, 23.718], [1.102, 3.558, 19.551], [4.687, 6.286, 19.933], [1.372, 2.917, 16.937], [4.507, 4.591, 23.712], [0.842, 5.088, 18.264], [8.504, 8.671, 16.527], [9.764, 2.199, 21.708], [2.759, 8.695, 23.291], [1.583, 0.13, 15.793], [8.04, 3.562, 20.023], [0.14, 7.866, 14.098], [8.023, 1.06, 19.784], [8.006, 4.592, 23.714], [7.932, 6.349, 20.098], [9.76, 10.17, 21.904], [8.198, 8.87, 19.35], [9.589, 3.832, 18.019], [6.257, 4.917, 21.899], [2.761, 7.573, 19.534], [9.889, 0.885, 17.931], [4.51, 7.398, 23.658], [2.757, 7.446, 21.704], [9.769, 7.449, 21.705], [4.866, 2.133, 14.74], [8.007, 6.032, 22.187], [0.976, 8.359, 16.847], [2.755, 4.919, 21.903], [8.008, 0.781, 22.191], [4.51, 9.84, 23.716], [8.007, 9.842, 23.717], [1.01, 9.845, 23.721], [4.625, 5.018, 18.133], [10.063, 8.914, 12.837], [1.516, 3.509, 13.806], [3.299, 8.594, 17.843], [2.728, 5.892, 18.223], [0.366, 3.763, 15.304], [4.186, 4.308, 16.358], [8.585, 8.106, 12.389], [9.741, 10.469, 13.501], [0.57, 5.534, 16.184], [0.922, 6.224, 20.028], [9.008, 3.887, 14.422], [3.027, 8.297, 14.983], [2.511, 9.234, 16.362], [4.815, 3.874, 14.815], [10.122, 1.835, 15.442], [4.577, 8.832, 19.9], [0.723, 1.252, 16.767], [6.506, 4.229, 14.58], [10.101, 7.411, 15.954], [6.421, 3.871, 18.12], [9.667, 6.468, 18.115], [6.711, 7.623, 16.202], [3.912, 4.554, 13.473], [8.688, 1.49, 13.986]]}, "run_times": ["melt and quench of 2 cells with the learned potential PET-MAD, 64 runs (168 atoms): 2,109 to 6,136 s each on 4 vCPUs (AMD EPYC, Intel Xeon).", "r²SCAN relaxation, 128 runs (168 atoms): 109 to 1,569 s each on 16 vCPUs (AMD EPYC, Intel Xeon).", "HSE06 single point, 4 runs (168 atoms): 424 to 1,477 s each on 16 vCPUs (AMD EPYC, Intel Xeon)."]}